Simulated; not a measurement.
{"formula": "La2YPd9", "space_group": "P4/mmm", "property": "Bader charges", "method": {"name": "r²SCAN, with Bader's analysis of the density", "program": "our DFT code", "known_error": "In our tests on over 100 crystals, our DFT code's and VASP's mean charges of an element differed by 0.01 e in the median, and by about 0.3 e at most, in perchlorates, where our DFT code's match a calculation with all the electrons."}, "notes": ["Sites are numbered by element in the order of the structure's list, and are given only where an element's atoms differ by 0.05 e or more.", "A Bader charge is not an oxidation state: in a salt it's usually smaller, and in an alloy it also counts how the atoms share the space.", "Our own script averages the atoms' charges, and gives any maximum of the density on a bond between two like atoms of a non-metal or metalloid to those atoms.", "Electrons between the atoms, as in an electride, count as an atom's unless the density has a maximum there."], "values": {"mean_charges_e": {"La": 1.47, "Y": 1.74, "Pd": -0.52}, "charges_of_unlike_sites_e": {"Pd1": -0.55, "Pd2": -0.48, "Pd3": -0.49, "Pd4": -0.54}, "mean_basin_volumes_Å3": {"La": 18.0, "Y": 13.3, "Pd": 18.6}}, "structure": {"cell": {"a": 4.169, "c": 12.481}, "sites": [["La", "2g", 0, 0, 0.3291], ["Y", "1a", 0, 0, 0], ["Pd", "1c", 0.5, 0.5, 0], ["Pd", "2e", 0, 0.5, 0.5], ["Pd", "2h", 0.5, 0.5, 0.3311], ["Pd", "4i", 0, 0.5, 0.1607]], "relaxed_in": "r²SCAN", "starting_structure": "a calculated one from the Alexandria database"}, "ground_state": {"method": "r²SCAN", "program": "our DFT code", "energy_above_hull_meV_per_atom": 1, "magnetic_order": "none"}, "run_times": {"this_property": ["Our DFT code, r²SCAN single point with Bader charges (12 atoms, 392 k-points): 24 s on 4 vCPUs (AMD EPYC)."]}}